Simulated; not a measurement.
{"formula": "C2H5CdN3O5S", "space_group": "P-1", "property": "band gap", "method": {"name": "HSE06, without phonons or spin–orbit coupling, but for the values that name the coupling", "program": "dft"}, "notes": ["Coordinates of k are in the reciprocal axes of the conventional cell."], "structure": {"cell": {"a": 5.517, "b": 7.774, "c": 9.347, "alpha": 77.82, "beta": 72.68, "gamma": 86.57}, "sites": [["Cd", "1a", 0, 0, 0], ["Cd", "1h", 0.5, 0.5, 0.5], ["C", "2i", 0.0034, 0.5663, 0.7706], ["C", "2i", 0.2958, 0.7301, 0.773], ["O", "2i", 0.2233, 0.2657, 0.5339], ["O", "2i", 0.2565, 0.9476, 0.1593], ["O", "2i", 0.2935, 0.6954, 0.3517], ["O", "2i", 0.3324, 0.137, 0.8034], ["O", "2i", 0.4615, 0.6811, 0.0841], ["N", "2i", 0.0889, 0.3419, 0.1208], ["N", "2i", 0.0951, 0.7629, 0.8824], ["N", "2i", 0.2468, 0.6084, 0.7011], ["H", "2i", 0.0379, 0.2763, 0.5642], ["H", "2i", 0.1065, 0.5262, 0.2558], ["H", "2i", 0.2704, 0.3395, 0.044], ["H", "2i", 0.2574, 0.1924, 0.6247], ["H", "2i", 0.4762, 0.7953, 0.7444], ["S", "2i", 0.4203, 0.7976, 0.1941]], "relaxed_in": "r²SCAN+rVV10", "starting_structure": "a measured one from the Crystallography Open Database"}, "values": {"band_gap_eV": 6.4, "gap_type": "indirect", "valence_top_at": "zone-boundary point k = (0, 0.5, 0.5)", "conduction_bottom_at": "Γ", "least_direct_gap_eV": 6.44, "least_direct_gap_at": "Γ", "band_gap_with_spin_orbit_eV": 6.4}, "ground_state": {"method": "r²SCAN+rVV10", "program": "dft", "energy_above_hull_meV_per_atom": 146, "band_gap_eV": 5.12, "magnetic_order": "none"}, "notes_on_the_results": {"notes": ["Spin–orbit coupling doesn't change the gap in r²SCAN on this structure, and so is taken not to change HSE06's."], "on_the_method": {"known_error": "In our tests on 19 crystals other than halides to which it gave over 6 eV, HSE06 missed the measured gap, mostly an edge of absorption, by 0.65 eV on average, and was usually too narrow."}}, "run_times": {"this_property": ["HSE06 single point with band energies (34 atoms, 16 k-points, bands at 5 k-points): 29 s on 16 vCPUs (AMD EPYC).", "r²SCAN single point, 2 runs (34 atoms): 8 s (32 k-points) and 15 s (112 k-points) on 16 vCPUs (AMD EPYC).", "r²SCAN single point with band energies, 3 runs (34 atoms, 32 k-points): from 11 s (bands at 15 k-points) to 20 s (bands at 131 k-points) on 16 vCPUs (AMD EPYC), summing to 43 s.", "r²SCAN+SOC single point with band energies (34 atoms, 32 k-points, with a search for the band edges over many further k-points): 29 s on 16 vCPUs (AMD EPYC).", "Together these used 33 vCPU-minutes.", "Of these, the runs added for a study of the band edges with spin–orbit coupling (methods run: r²SCAN, r²SCAN+SOC) used 25 vCPU-minutes.", "A calculation may also rest on runs that weren't added for it."]}}